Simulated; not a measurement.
{"formula": "Ti2Co3Si2", "space_group": "R3m", "property": "relaxed structure and formation energy", "method": {"name": "r²SCAN", "program": "dft", "known_error": "On magnetic metals in our tests, it missed measured formation enthalpies by 0.08 eV per atom and volumes by 2% on average. Its competing phases and elements may have used any of our builds. Put on one zero, their energies agreed within 0.13 meV per atom in nine of ten, but about one magnetic run in fifty ended in another state."}, "notes": ["A learned potential took the relaxation's first steps, and DFT finished it. No distortion of lower symmetry was looked for, except any that an order of spins or orbitals brings, so the crystal may be unstable against one.", "The hull is built from a list of measured and predicted phases of these elements, in the same method. Most of those were relaxed by a learned potential and then loosely by DFT, which in a few left the potential's cell as it was.", "In our tests the cohesive energies of 22 transition metals missed by 0.4 eV per atom on average, and a compound carries its elements' errors in proportion.", "The states at the Fermi level are averaged over about 0.1 eV.", "A label such as Ti1 counts that element's sites, in the structure's order.", "The formation energy is relative to ω-Ti (lower in r²SCAN than its usual form), ferromagnetic fcc Co (lower in r²SCAN than its usual form) and diamond Si.", "Our list of phases has no other structure of this formula, so none was compared.", "r²SCAN puts the magnetic metals Cr, Fe and Co too low in energy beside many of their compounds, so one that has been made can seem unstable, most of all where that element is among its competing phases. In our tests, the formation energies of CoSb, Co₂P, Zr₂Co, HfCo₂, FeGe, FeSi and Cr₃Si lay about 0.1 to 0.2 eV per atom above measured ones, but those of Pt's alloys with Cr or Fe (CrPt₃, FePt, FePt₃ and Fe₃Pt) lay about as far below.", "r²SCAN can give a metal moments that are too large, or that the real one lacks, and can choose the wrong order."], "caution": "Some of these results are doubtful; see the notes after them.", "structure": {"cell": {"a": 3.96, "c": 19.391}, "sites": [["Ti", "3a", 0, 0, 0], ["Ti", "3a", 0, 0, 0.488], ["Co", "3a", 0, 0, 0.1216], ["Co", "3a", 0, 0, 0.6166], ["Co", "3a", 0, 0, 0.8717], ["Si", "3a", 0, 0, 0.2473], ["Si", "3a", 0, 0, 0.7425]], "relaxed_in": "r²SCAN", "before_relaxation": {"source": "a guess, made by putting other elements into another crystal's structure, and relaxing or resizing it with learned potentials", "space_group": "R3m", "cell": {"a": 3.979, "c": 19.316}, "sites": [["Ti", "3a", 0, 0, 0], ["Ti", "3a", 0, 0, 0.4879], ["Co", "3a", 0, 0, 0.1221], ["Co", "3a", 0, 0, 0.617], ["Co", "3a", 0, 0, 0.8708], ["Si", "3a", 0, 0, 0.247], ["Si", "3a", 0, 0, 0.7425]]}}, "values": {"formation_energy_eV_per_atom": -0.671, "energy_above_hull_meV_per_atom": 48, "cohesive_energy_eV_per_atom": 5.37, "band_gap_eV": 0.0, "states_at_fermi_level_per_eV_per_atom": 0.5, "unenhanced_sommerfeld_coefficient_mJ_per_K2_per_mol_of_atoms": 1.17, "density_g_per_cm3": 6.22, "volume_Å3_per_atom": 12.54, "magnetic_order": "ferromagnetic", "kind_of_order_is_decided_in_this_method": false, "net_moment_μB_per_formula_unit": 1.0, "dimensions_of_bonding": 3, "is_polar": true, "nearest_neighbours_Å": {"Ti–Co": 2.36, "Co–Si": 2.39}, "neighbours": {"Ti1": "5 Co (1 at 2.36, 3 at 2.48 and 1 at 2.49 Å) and 6 Si (3 at 2.72 and 3 at 2.83 Å)", "Ti2": "7 Co (3 at 2.37 and 4 at 2.49 Å) and 6 Si (3 at 2.75 and 3 at 2.91 Å)", "Co1": "4 Ti (1 at 2.36 and 3 at 2.37 Å), 4 Si (1 at 2.44 and 3 at 2.45 Å) and 3 Co at 2.80 Å", "Co2": "4 Si (3 at 2.39 and 1 at 2.44 Å), 4 Ti (3 at 2.48 and 1 at 2.49 Å) and 3 Co at 2.74 Å", "Co3": "4 Si (3 at 2.43 and 1 at 2.51 Å), 4 Ti at 2.49 Å and 6 Co (3 at 2.74 and 3 at 2.80 Å)", "Si1": "7 Co (3 at 2.39, 3 at 2.43 and 1 at 2.44 Å) and 6 Ti (3 at 2.83 and 3 at 2.91 Å)", "Si2": "5 Co (1 at 2.44, 3 at 2.45 and 1 at 2.51 Å) and 6 Ti (3 at 2.72 and 3 at 2.75 Å)"}, "shortest_distances_of_other_pairs_Å": {"Ti–Ti": 3.77, "Si–Si": 3.88}, "lowest_mixture_of_other_formulas": [{"formula": "Co2TiSi", "space_group": "Fm-3m", "share_of_atoms": 0.571, "formation_energy_eV_per_atom": -0.685, "structure_is_from": "the Materials Project"}, {"formula": "TiCoSi", "space_group": "Pnma", "share_of_atoms": 0.429, "formation_energy_eV_per_atom": -0.762, "structure_is_from": "the Materials Project"}], "energy_above_that_mixture_meV_per_atom": 48}, "notes_on_the_results": {"notes": ["The relaxed crystal is itself among the listed phases, one built by analogy with a form of Ti₂Co₃Sn₂.", "The magnetic order is undecided, since the lowest states are too close to rank with confidence."]}, "run_times": {"relaxation_and_ground_state": ["The learned potential PET-OMat, first guess at the structure, which DFT may not use (7 atoms): 7 s on 4 vCPUs (Intel Xeon).", "r²SCAN single point, 7 runs: from 9 s (7 atoms, 500 k-points, light settings) to 32 s (14 atoms, 256 k-points, spin-polarised, light settings) on 4 vCPUs (AMD EPYC), summing to 2.1 min.", "r²SCAN single point, 9 runs (spin-polarised): from 14 s (7 atoms, 1,323 k-points) to 2.5 min (28 atoms, 400 k-points) on 16 vCPUs (AMD EPYC), summing to 5.9 min.", "r²SCAN relaxation, 2 runs (spin-polarised): 11 s (7 atoms, 500 k-points, 5 steps) and 1.7 min (28 atoms, 120 k-points, 7 steps) on 16 vCPUs (AMD EPYC).", "r²SCAN single point with band energies, 2 runs (7 atoms, 1,600 k-points, spin-polarised): 19 s (bands at 14 k-points) and 23 s (bands at 266 k-points) on 16 vCPUs (AMD EPYC).", "Together these used 2.4 vCPU-hours."]}}